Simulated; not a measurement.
{"formula": "C12H16CoN2O8", "space_group": "Imm2", "property": "lattice thermal conductivity", "of": {"temperature_K": 300}, "method": {"name": "the phonons' Boltzmann equation by relaxation times, with three-phonon and isotope scattering but none by spins, and wave-like tunnelling between branches, on forces from r²SCAN+rVV10", "program": "The DFT code and phono3py 4.13, with our own scripts for the force constants", "known_error": "In our tests near 300 K, some in PBEsol, crystals that were too anharmonic for this method or had imaginary modes came out at 0.3 to 4 times the measured value."}, "notes": ["Hydrogen's zero-point motion is large, and its effect on the force constants is left out. An element's sites are numbered in the order in which the structure lists them.", "Wavevectors q are in the reciprocal axes of the conventional cell. After ≡ comes the shortest equivalent one.", "The remaining notes are on the crystal's structure and ground state.", "Without a U, the gap in r²SCAN+rVV10 of a compound with moments on an open d shell can be several times too narrow.", "r²SCAN+rVV10 can choose the wrong magnetic order, or give one to a crystal that really has none."], "caution": "Some of these results are doubtful; see the notes after them.", "values": {"conductivity_W_per_m_K": null}, "structure": {"cell": {"a": 9.365, "b": 10.174, "c": 7.109}, "sites": [["N", "2a", 0, 0, -0.012], ["N", "2a", 0, 0, 0.381], ["H", "4c", 0.2205, 0, 0.0072], ["H", "4c", 0.2215, 0, 0.3593], ["H", "4d", 0, 0.2572, 0.3971], ["H", "4d", 0, 0.3777, 0.695], ["H", "8e", 0.1454, 0.2106, 0.7952], ["H", "8e", 0.2378, 0.1594, 0.6172], ["Co", "2a", 0, 0, 0.6846], ["C", "4c", 0.1217, 0, 0.0866], ["C", "4c", 0.1219, 0, 0.2818], ["C", "4d", 0, 0.3509, 0.0479], ["C", "4d", 0, 0.3637, 0.3955], ["C", "4d", 0, 0.4313, 0.2251], ["C", "4d", 0, 0.4318, 0.5644], ["O", "8e", 0.1192, 0.3181, 0.9801], ["O", "8e", 0.1518, 0.1443, 0.6949]], "relaxed_in": "r²SCAN+rVV10", "starting_structure": "a measured one from the Crystallography Open Database"}, "ground_state": {"method": "r²SCAN+rVV10", "program": "dft", "energy_above_hull_meV_per_atom": 151, "magnetic_order": "antiferromagnetic"}, "notes_on_the_results": {"notes": ["The conductivity isn't settled, since the fitted force constants give imaginary phonons, among them one of 26i cm⁻¹ at the zone-boundary point q = (0, 0, 1) ≡ (0, 1, 0) (in the Brillouin zone of Imm2), with 51% of its kinetic energy on O (37% on O1 and 15% on O2), 38% on C (18% on C4) and 11% on H, so the crystal may be unstable at 0 K in this method, though the error from the fit or the k-points can be as large in a soft mode.", "With the imaginary modes simply left out, phono3py gives 1.5 W/(m K) at 300 K, as a mean over directions, with principal values from 1.2 to 1.8. That is by relaxation times and tunnelling, and without four-phonon scattering. It may be far off, and counts as no value. In our test in DFT, five real crystals with modes of up to 110i cm⁻¹ came out at 0.3 to 1.9 times their measured conductivities.", "The forces are those of the antiferromagnetic state that was calculated, at 0 K. Its spins then have less symmetry than the crystal, so the fit averages the force constants over their domains, and misses the harmonic forces by 1.3%. Heat that the spins carry is left out, and so is their scattering of phonons. That scattering would lower the lattice's part, above all where the spins are disordered. In our test at 300 K, MnF₂, MnO and MnTe, and NiO and Fe₂O₃ with a U, came out at 0.7 to 1.4 times their measured conductivities, but Cr₂O₃ at 3.4 times.", "Its harmonic spectrum, by frozen waves, leaves it unsettled whether any mode is imaginary. The lowest came out at 21i cm⁻¹ at the zone-boundary point q = (0, 0, 1) ≡ (0, 1, 0).", "The remaining notes are on the crystal's structure and ground state.", "In its magnetic order, a distortion strains the crystal by up to 0.4% and shifts atoms by up to 0.01 Å, which is averaged out in the structure that is given."]}, "run_times": {"this_property": ["Drawing of randomly displaced supercells: 11 s on 4 vCPUs (Intel Xeon).", "r²SCAN+rVV10 single point, 40 runs (spin-polarised): from 88 s (234 atoms, 4 k-points) to 14 min (390 atoms, 2×2×2 k-mesh) on 16 vCPUs, summing to 2.5 h.", "PBEsol+U single point, 2 runs (78 atoms, 16 k-points, spin-polarised): 18 to 22 s each on 16 vCPUs (AMD EPYC).", "PBEsol+U search for the lowest filling of the orbitals (78 atoms, 4 k-points, spin-polarised, light settings): 3.5 min on 4 vCPUs (AMD EPYC).", "PBEsol+U relaxation, 2 runs (78 atoms, spin-polarised): 53 s (16 k-points, 10 steps) and 59 s (60 k-points, 2 steps) on 16 vCPUs (AMD EPYC).", "PBEsol+U single point with band energies, 2 runs (78 atoms, 60 k-points, spin-polarised): 2.0 min (bands at 52 k-points) and 2.1 min (bands at 50 k-points) on 16 vCPUs (AMD EPYC).", "PBEsol+U DFPT permittivity and Born charges with their ground state (78 atoms, 30 k-points, 36-point k-mesh for the field's response in a reduced basis, spin-polarised): 9.6 min on 32 vCPUs (AMD EPYC).", "phono3py, harmonic phonons, after a fit of force constants to given forces (39 atoms, 150 q-points): 9.5 min on 16 vCPUs (AMD EPYC).", "phono3py, phonon Boltzmann transport by relaxation times with three-phonon scattering, after a fit of force constants to given forces (39 atoms, 150 q-points): 15 min on 16 vCPUs (AMD EPYC).", "Together these used 54 vCPU-hours."]}}